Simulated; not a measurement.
{"step": "MoO2Br2* → MoOBr2* + O*", "covered_by": "N(CH3)2*, 5 in the cell, or 3.7 a nm²", "face": "Mo₃Si(110)", "about": "Part of a network of reactions for the thermal atomic layer deposition of Mo3Si on itself. The slab was cut from the crystal at rev-vdW-DF2's lattice (a = 4.891 Å), and is 6.7 Å thick, with its lowest 44% of atoms held and Si outermost. In rev-vdW-DF2 it had the lowest surface energy of 15 endings of 5 low-index faces that aren't polar, each in its smallest cell, at chemical potentials midway between those of the film's equilibria with its two neighbouring solids. In rev-vdW-DF2's tests of this slab with Cl, CO and an adatom, a finer k-mesh than the energies' moved an energy of adsorption by up to 0.008 eV (0.5%), a wider cell (where the site was the same) by 0.005 eV (0.3%), and more held layers by 0.05 eV (3.1%), where the percentages are of those energies' mean size.", "method": "Plane-wave PAW DFT in our DFT code. rev-vdW-DF2 made the structures and vibrations, from starts that learned potentials proposed, and r²SCAN+rVV10, optB88-vdW and RPBE are single points on those structures. optB88-vdW is close kin to rev-vdW-DF2, so their agreement shows little. RPBE has no dispersion, so it binds large fragments too weakly, to the slab and to each other. A star marks what is adsorbed. Energies are electronic, with no zero-point energy unless they say so. PET-MAD ran with D3 dispersion. The slab is Mo48Si24, with its lowest 32 atoms held, in a cell of 1.35 nm² by 22.5 Å, with a dipole correction. Its k-mesh is 2×2 shifted for structures and 3×3 shifted for energies, which are extrapolated from a Gaussian smearing of 0.2 eV. Each energy had a search for lower electronic states. rev-vdW-DF2's also tested for a magnet, and the other methods have spin only where it found one. In a bond or a structure the slab's atoms are marked (s) and the layer's (l), and z is from the slab's highest atom under the layer alone. Atoms count as bonded within 1.22 times the sum of their covalent radii plus 0.1 Å, and hollows of different stacking aren't told apart. Wavenumbers are with the slab held still, so by the reduced mass the stretch of a bond to one of its atoms is too low, by up to about half where that atom is much the lighter. The layer is held still too, so the stretch of a heavy atom's bond to one of its light atoms can be several times too low. The layer's copies are spectators, and whatever the equation names is added to them. Every structure has that same count, which stay whole on the slab but are arranged anew, and its energy is taken against the layer alone, as its own search arranged it, which needn't be the lowest way. What is added can squeeze the spectators into the rest of a small cell, which can cost more than on a wide face at this coverage. Only a metal atom that is added, bare or in a complex, may bond to spectators, and not if one of its ligands is their like. Any other bond to one counts as another species, and so as another step. Whether such a layer would form, or last at a process's temperature, isn't tested here. Each reactant and product is at its lowest found, in a cell of its own with the whole layer. But MoO2Br2* was sought by landing the free molecule, so a lower form may lie behind a barrier. A path may pass through such a form, and the values still count from the given one.", "the_layer_alone_in_rev-vdW-DF2": {"copies_by_their_bonds": {"N to 1 Mo and 1 Si": 3, "N to 1 Si": 2}}, "search": "The learned potential PET-MAD began 18 scans and 40 guesses with the bonds half made, tried tops in 64 further arrangements of the spectators, and refined the lowest. DFT tried 2 of its lowest paths, and a lower one may exist. Moves between sites, of the spectators too, are taken to be faster than the step.", "known_errors": ["Against 15 barriers of small molecules on Ru, Rh, Ir and NiAl, derived from measurements (three are those of functionals that match molecular beams, one of them RPBE), the mean absolute error was 0.41 eV (46% of the mean size) in rev-vdW-DF2, 0.50 (55%) in r²SCAN+rVV10, 0.35 (39%) in optB88-vdW and 0.16 (18%) in RPBE. On average rev-vdW-DF2 put the 7 from the gas 0.56 eV (77%) too low, the 5 splittings on the surface 0.29 eV (31%) too low and the 3 recombinations 0.28 eV (22%) too high. In rev-vdW-DF2, 29 differences between them of over 0.2 eV (0.87 on average) were 58% off, and 86% had the right sign. So rev-vdW-DF2 missed our pass mark (0.2 eV and 25%, with differences under 50% off and 85% right in sign). RPBE met it. Trends between faces are barely tested. No measured case had a halogen, a precursor or a large ligand, or was on Mo or a silicide.", "In all 26 whole reactions that were checked against tabulated enthalpies (of metal halides, carbonyls and RuO₄), all four methods put the way from the gaseous precursor to the film too far uphill, by a mean 1.6 to 1.9 eV a molecule (47% to 57% of the mean size). Their spread doesn't show this error, and how it's shared among the steps is unknown.", "That check is of clean faces. Among spectators only two values were checked, water's binding among O on Ru and CO's barrier to burning among O on Rh (with 0.44 of a layer, against the measured 0.5), and the mean absolute error was 0.18 eV (20% of the mean size) in rev-vdW-DF2, 0.33 (37%) in r²SCAN+rVV10, 0.18 (21%) in optB88-vdW and 0.27 (30%) in RPBE. These are too few for a pass.", "A lower arrangement may exist. A fragment that is no step's reactant has seldom had such a start.", "Of 161 random states and tops on covered faces, a search twice as long from another seed found one lower by over 0.1 eV for 29 (18%), by 1.12 eV at most, and only a higher one for 25. It found one for 1 of the 2 that had none.", "In 14 random cases with no spin in the narrower cells, VASP's r²SCAN+rVV10 gave the saddles' heights over their two ends within 0.008 eV of this program's on average (1.0% of their mean size), and 0.04 eV at worst."], "outcome": "The top is a saddle that was converged on DFT's forces, with a negative curvature along its mode. DFT relaxations from its two sides gave the structures before and after it. Those could stop at 0.05 eV/Å, so either may be a shelf and no true minimum.", "top_above_the_reactants_eV": {"covered": {"rev-vdW-DF2": 0.58, "r²SCAN+rVV10": 0.65, "optB88-vdW": 0.54, "RPBE": 0.48, "range": "0.17 eV, 30% of their mean size (0.11 eV without RPBE)"}, "clean": {"rev-vdW-DF2": 0.77, "r²SCAN+rVV10": 0.82, "optB88-vdW": 0.76, "RPBE": 0.71}}, "top_above_the_free_molecule_eV": {"covered": {"rev-vdW-DF2": -2.05, "r²SCAN+rVV10": -2.54, "optB88-vdW": -2.08, "RPBE": 1.07, "range": "3.61 eV, 187% of their mean size (0.49 eV without RPBE)", "signs": "differ, but only by RPBE's"}, "clean": {"rev-vdW-DF2": -2.61, "r²SCAN+rVV10": -2.8, "optB88-vdW": -2.59, "RPBE": -0.62}}, "rise_of_the_top_from_the_clean_face_eV": {"rev-vdW-DF2": 0.56, "r²SCAN+rVV10": 0.26, "optB88-vdW": 0.5, "RPBE": 1.69, "range": "1.43 eV, 190% of their mean size (0.30 eV without RPBE)", "signs": "agree"}, "entrance": "PET-MAD pressed the molecule through the layer onto the slab and lifted it off in several ways, and DFT relaxed only the highest point of the lowest one or two, with the height of its centre held and springs that keep its bonds from stretching far, which can raise it. A point whose layer then moved by over 0.8 Å is passed over, so the easiest way in may be lower. It lay 5.3 Å from the slab, and at -0.06 eV against the free molecule in rev-vdW-DF2. So no clear barrier over the gas was seen, but the potential may hide one further in. The layer moved by up to 0.6 Å in that relaxation, so a point further in may lie higher.", "rates": {"about": "By transition-state theory, at kT/h over the highest in free energy of the top and the two sides, with no tunnelling, diffusion or count of equivalent paths. Where two fragments meet, a constant is per site, and is to be multiplied by both coverages. The adsorbate's atoms vibrate harmonically on a rigid slab, with imaginary modes and those under 50 cm⁻¹ raised to that, which understates the entropy of what is loosely bound. They leave out the layer's own vibrations and the entropy of its arrangements. The products apart have no energy here, so no rise to them is counted.", "°C": [200, 300, 400], "forward": {"rev-vdW-DF2_zero_point_change_to_the_top_eV": -0.02, "rev-vdW-DF2_prefactor_over_the_top_at_300_°C_per_s": "9.2e+12", "log10_rate_constant_per_s": {"rev-vdW-DF2": [7.0, 8.1, 8.8], "r²SCAN+rVV10": [6.3, 7.5, 8.3], "optB88-vdW": [7.5, 8.5, 9.2], "RPBE": [8.1, 9.0, 9.6], "range": [1.8, 1.5, 1.3], "range_without_RPBE": [1.2, 1.0, 0.9]}}, "from_the_gas": {"about": "Of an ideal gas that is trapped at every collision, and then either leaves or takes this step, on 15 sites a nm². It assumes a free way to where the path begins, which may be a ready hole in the layer, so the real chance may be orders of magnitude lower.", "collisions_per_site_and_s_at_10_Pa": [4800.0, 4300.0, 4000.0], "log10_chance_per_collision_if_the_way_in_is_free": {"rev-vdW-DF2": [0.0, 0.0, 0.0], "r²SCAN+rVV10": [0.0, 0.0, 0.0], "optB88-vdW": [0.0, 0.0, 0.0], "RPBE": [-17.7, -15.6, -14.0], "range": [17.7, 15.6, 14.0], "range_without_RPBE": [0.0, 0.0, 0.0]}}}, "in_rev-vdW-DF2": {"apart": {"MoO2Br2*": "Mo to 3 Mo and 3 Si; O to 1 Mo and 1 Si (×2)"}, "along_the_path": {"before": {"eV_against_the_top_on_the_structures_mesh": -0.58, "parting_Mo1–O5_Å": 2.06, "bonded": "Mo to 3 Mo and 3 Si; O to 1 Mo and 1 Si (×2)"}, "top": {"eV_against_the_top_on_the_structures_mesh": 0.0, "parting_Mo1–O5_Å": 2.64, "bonded": "Mo to 3 Mo and 3 Si; O to 1 Mo and 1 Si; O to 2 Mo and 1 Si"}, "after": {"eV_against_the_top_on_the_structures_mesh": -0.13, "parting_Mo1–O5_Å": 3.09, "bonded": "Mo to 3 Mo and 3 Si; O to 1 Mo and 1 Si; O to 2 Mo and 1 Si"}}, "at_the_top": {"bonds_to_the_slab_Å": {"Mo1–Si(s)": [2.44, 2.99, 3.06], "Mo1–Mo(s)": [2.69, 2.86, 2.93], "O4–Si(s)": [1.72], "O4–Mo(s)": [2.15], "O5–Si(s)": [1.69], "O5–Mo(s)": [2.09, 2.48]}, "own_bonds_Å": {"Mo1–Br2": 2.53, "Mo1–Br3": 2.63, "Mo1–O4": 2.03}, "bader_charge_e": -2.82, "bader_charges_e": {"Mo1": 0.94, "Br2": -0.52, "Br3": -0.53, "O4": -1.34, "O5": -1.38}, "work_function_eV": {"the_layer_alone": 3.42, "with_it": 4.14}, "wavenumbers_cm-1": "188i 35 53 74 80 104 124 176 199 234 388 481 489 561 623", "to_the_nearest_spectators_Å": ["O4–H(l) 2.11", "O4–H(l) 2.55", "Br3–H(l) 2.74"], "structure_Å": "Mo1 0.00 0.00 0.87; Br2 1.82 -0.22 2.62; Br3 -1.17 1.69 2.52; O4 -1.94 -0.58 0.89; O5 -0.09 -2.64 0.70; Mo(s) -0.78 1.05 -1.75; Mo(s) 1.25 -0.40 -1.67; Mo(s) -1.23 -1.72 -0.80; Si(s) 1.28 1.81 -0.15; Si(s) -2.84 0.41 -0.20; Si(s) 1.47 -2.48 0.07; Mo(s) -0.37 -4.59 -0.79; H(l) -2.31 -2.18 2.20; H(l) -3.87 -0.94 2.52; H(l) -0.03 3.96 1.49"}}, "notes": ["In RPBE the reactant lies above the free molecule at this structure, so barriers and rates from that state mean little there."], "doubts": ["Some of these results are doubtful; see the notes after them."], "notes_on_the_results": {"doubts": ["On PET-MAD 17 of 112 starts of MoO2Br2* on the clean face broke up, so it may split as it lands. Its state is only the lowest that stayed whole."]}, "run_times": ["a search for a fragment's layers with the learned potential PET-MAD (162 atoms): 3,865 s on 16 vCPUs (AMD EPYC).", "anneals by molecular dynamics, and relaxations with a learned potential, and not DFT (117 atoms): 123 s on one shared H100.", "relaxations with a learned potential, and not DFT (117 atoms): 2 s on one shared H100.", "rev-vdW-DF2 relaxation of a slab in our DFT code, 5 runs (117 atoms): 153 to 322 s each on 16 vCPUs (AMD EPYC, Intel Xeon).", "rev-vdW-DF2 single point on a slab in our DFT code, with a search for lower electronic states, 4 runs (117 to 122 atoms): 31 to 733 s each on 16 vCPUs (AMD EPYC, Intel Xeon).", "a search for a fragment's poses with the learned potential PET-MAD (77 atoms): 1,383 s on 16 vCPUs (AMD EPYC).", "a search for a step's saddles with the learned potential PET-MAD, 2 runs (77 to 122 atoms): 797 to 2,050 s each on 16 vCPUs (AMD EPYC).", "a search for a fragment's poses among spectators with the learned potential PET-MAD (122 atoms): 1,568 s on 16 vCPUs (AMD EPYC).", "rev-vdW-DF2 search for a saddle and its ends in our DFT code, with the learned potential PET-MAD choosing the steps (122 atoms): 1,453 s on 16 vCPUs (Intel Xeon).", "r²SCAN+rVV10 single point on a slab in our DFT code, with a search for lower electronic states, 2 runs (117 to 122 atoms): 429 to 651 s each on 16 vCPUs (Intel Xeon).", "optB88-vdW single point on a slab in our DFT code, with a search for lower electronic states, 2 runs (117 to 122 atoms): 50 to 55 s each on 16 vCPUs (AMD EPYC).", "RPBE single point on a slab in our DFT code, with a search for lower electronic states, 2 runs (117 to 122 atoms): 65 to 68 s each on 16 vCPUs (Intel Xeon).", "rev-vdW-DF2 force constants of an adsorbate by finite differences in our DFT code (122 atoms): 689 s on 16 vCPUs (Intel Xeon)."]}